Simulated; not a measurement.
{"formula": "SbAs", "space_group": "R3m", "property": "relaxed structure and ground state", "method": {"name": "r²SCAN", "program": "VASP 6.6.1", "in_general": "The crystal is relaxed with density functional theory in VASP, a plane-wave PAW code, using r²SCAN, a meta-GGA functional, with spin. DFT starts from a learned potential's guess (PET-MAD or PET-OMat) where that lies near the starting structure, and from the starting structure too where the guess goes far. A few collinear magnetic orders are tried wherever a moment survives, and the relaxation keeps the starting symmetry unless such an order lowers it. All this is at 0 K, for perfectly ordered crystals, without zero-point energy, spin–orbit coupling, a Hubbard U or long-range dispersion forces. VASP gives the energies, forces and stresses, and our own optimiser moves the atoms and the cell, with the stress corrected for the finite cutoff.", "caveats": ["SbAs is usually described with Sb and As sharing the one site of arsenic's structure. This is an ordered model of it, in R3m."]}, "values": {"volume_Å3_per_atom": 26.68, "density_g_per_cm3": 6.12, "formation_energy_eV_per_atom": -0.002, "cohesive_energy_eV_per_atom": 2.7, "band_gap_eV": 0.0, "magnetic_order": "none"}, "structure": {"cell": {"a": 4.065, "c": 11.19}, "sites": [["Sb", "3a", 0, 0, 0.232], ["As", "3a", 0, 0, 0.7747]], "relaxed_in": "r²SCAN", "starting_structure": "a guess, made by ordering Sb and As on the sites of arsenic's structure, in the cell of an entry of the Crystallography Open Database", "before_relaxation": {"space_group": "R3m", "cell": {"a": 4.025, "c": 10.837}, "sites": [["Sb", "3a", 0, 0, 0.232], ["As", "3a", 0, 0, 0.768]]}}, "notes_on_the_results": {"notes": ["Relaxed SbAs: space group R3m, 2 atoms in the primitive cell, 26.68 Å³ per atom, 6.12 g/cm³", "Neighbours: Sb has 6 As (3 at 2.73 and 3 at 3.32 Å) [SbAs₃ trigonal pyramid]. As has 6 Sb (3 at 2.73 and 3 at 3.32 Å).", "The strongest bonds, judged by their lengths, form layers, and the shortest contact between those is Sb–As at 3.32 Å. The longer bonds between the layers would make it count as three-dimensional if all were about 0.1 Å shorter, so calling it layered says little about how firmly the layers hold.", "Formation energy: −0.002 eV per atom, from rhombohedral Sb (space group R-3m) and black As (space group Cmce, not its usual form).", "Magnetism: no moments survive from a start with parallel spins.", "Band gap (r²SCAN): none, as the valence and conduction bands overlap, by at least 0.54 eV. The density of states at the Fermi level, averaged over about 0.1 eV, is 0.11 per eV per atom."]}, "run_times": {"this_calculation": ["The learned potential PET-MAD, first guess at the structure, which DFT may not use (2 atoms): 29 s on 4 vCPUs (AMD EPYC).", "VASP, r²SCAN single point (2 atoms, 108 k-points, spin-polarised, light settings): 22 s on 4 vCPUs (AMD EPYC).", "The learned potential PET-OMat, finite-difference Hessian to precondition DFT's relaxation, 3 runs (2 atoms): 7 to 10 s each on 4 vCPUs (Intel Xeon), summing to 24 s.", "VASP, r²SCAN relaxation, 2 runs (2 atoms): 1.8 min (6×6×6 k-mesh, 5 steps) and 2.3 min (1,024 k-points, 4 steps) on 4 vCPUs (AMD EPYC).", "VASP, r²SCAN relaxation (2 atoms, 13×13×13 k-mesh, 3 steps): 91 s on 16 vCPUs (Intel Xeon).", "VASP, r²SCAN single point with band energies (2 atoms, 1,024 k-points, bands at 1,082 k-points): 5.0 min on 4 vCPUs (AMD EPYC).", "Together these used 66 vCPU-minutes."]}}